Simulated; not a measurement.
{"formula": "SrIn2O4", "space_group": "Pnma", "property": "point defect", "of": {"defect": "La on Sr's site"}, "method": {"name": "HSE06 supercell at one k-point, with the atoms relaxed from where r²SCAN left them after a search in PBEsol, and corrected for its size, with r²SCAN's changes of energy in a larger supercell of 168 atoms", "program": "VASP 6.6.1, with our DFT code for the band gap and the permittivities, and pydefect 0.10.1 for the correction", "known_error": "Twenty donors' levels were 0.13 eV from measured ones on average, but the eight deeper than 0.1 eV were 0.3 off and the worst 1.2; those tests had no larger supercell and no relaxation in the hybrid."}, "notes": ["Charges from +1 to −1 were calculated, in a supercell of 84 atoms whose images lie 9.8 Å apart. There, at one mean-value k-point, away from Γ, VASP relaxed 19 defect structures with PBEsol, and then, with r²SCAN, the best at each charge that the defect held. A relaxation stops, often at its first step in the second functional, once it is predicted to gain under 4 meV more in the first or 8 meV in the second, and that gain is counted. One that runs out of steps may have up to 50 meV left. The size correction (after Kumagai and Oba) uses a static permittivity of 12.5 to 14.5 by axis.", "Only the nearest neighbours are listed, so longer bonds may be left out.", "The remaining notes are on the crystal's structure and ground state.", "The gap in r²SCAN is typically 20 to 30% too narrow, by our tests."], "caution": "Some of these results are doubtful; see the notes after them.", "structure": {"cell": {"a": 9.85, "b": 3.276, "c": 11.531}, "sites": [["Sr", "4c", 0.2442, 0.25, 0.1526], ["In", "4c", 0.0695, 0.25, 0.3887], ["In", "4c", 0.0812, 0.25, 0.8939], ["O", "4c", 0.0805, 0.25, 0.5745], ["O", "4c", 0.2933, 0.25, 0.8334], ["O", "4c", 0.3792, 0.25, 0.5211], ["O", "4c", 0.4773, 0.25, 0.2828]], "relaxed_in": "r²SCAN", "starting_structure": "a measured one from the Crystallography Open Database"}, "values": {"host_band_gap_eV": 3.48, "stable_charges": [1, 0], "further_charges_may_be_stable": true, "transition_levels": [{"charges": "+1/0", "above_valence_band_eV": 3.46, "below_conduction_band_eV": 0.02, "kind": "shallow donor"}]}, "ground_state": {"method": "r²SCAN", "program": "our DFT code", "energy_above_hull_meV_per_atom": 0, "magnetic_order": "none"}, "notes_on_the_results": {"notes": ["VASP then relaxed the perfect cell and two of the defect's structures in HSE06, on the same lattice. The perfect cell's atoms moved by up to 0.01 Å, which gained 0.02 eV, and the defect's structures were given the same moves beforehand. The valence-band top is the perfect cell's highest level, moved by r²SCAN's step from its k-point to the true top. The gap of 3.48 eV is HSE06's by our DFT code on r²SCAN's structure, plus the 0.02 eV by which relaxing widened it at the cell's k-point.", "With r²SCAN, VASP also relaxed the states that are stable or nearly so in a larger supercell, of 168 atoms whose images lie 13.9 Å apart, and corrected them likewise. That changed their energies by −0.01 eV at +1. HSE06 wasn't run in that cell, and its energies at those charges are given the same changes.", "As the Fermi level rises through the gap, the defect's charge goes from +1 to 0. (+1/0) is shallow: no deeper state of its electron was found, and a hydrogen-like model with a calculated band mass of 0.27 free-electron masses binds it by roughly 0.021 eV. No negative state was found to be stable in the gap.", "Counting from the valence-band top, the study from r²SCAN's energies, in HSE06's gap of 3.46 eV on r²SCAN's structure, has (+1/0) shallow, about 0.021 eV from the conduction-band bottom by a hydrogen-like model.", "At a charge of +1, it has 8 O at 2.47 to 2.66 Å, where Sr had 8 O at 2.54 to 2.74 Å.", "In HSE06 some of the charge is in a band at a charge of 0, so that state is left out.", "The defect's own relaxation in HSE06 gained 0.01 eV at +1.", "Where La has a partly filled d or f shell, its levels are less sure, since its starting structures and spins come from semilocal functionals, and a hybrid too can misplace such a shell. At a charge of −1 the extra electrons spread widely from each of the search's usual starting structures that settled in PBEsol, whose conduction band lies too low. So four distorted starting structures were relaxed again at a k-point where that band lies 1.25 eV higher. None gave a settled structure with those electrons localised in the gap. A DX centre isn't ruled out.", "These further numbers aren't settled. A state at a charge of 0 isn't counted, since some of the charge is in a band. If it is counted, then by HSE06's own states, at +1 and 0, (+1/0) lies 0.51 eV inside the conduction band. The energy of so spread an electron depends on the cell. At its one k-point, the perfect crystal's lowest empty level lies 0.75 eV above the conduction-band bottom, and the electron gains up to 0.12 eV by exchange with itself.", "A shallow level's depth isn't the hybrid's own, since the model takes its mass and permittivity from the study in r²SCAN. HSE06 often makes so wide a gap too narrow, by a few tenths of an eV or, in the widest, by over 2 eV, so levels may lie further from one edge or both than is given, and one just inside the true gap may be missed."]}, "run_times": {"this_property": ["Our DFT code, r²SCAN single point (28 atoms, 24 k-points): 14 s on 4 vCPUs (Intel Xeon 6975P-C).", "Our DFT code, HSE06 single point with band energies (28 atoms, 24 k-points, bands at 7 k-points): 2.5 min on 16 vCPUs (AMD EPYC).", "Our DFT code, r²SCAN single point with band energies (28 atoms, 81 k-points, bands at 4 k-points): 41 s on 4 vCPUs (Intel Xeon Platinum 8259CL).", "Our DFT code, r²SCAN DFPT Γ-point phonons, permittivity and Born charges with their ground state (28 atoms, 48 k-points, further k-points of its own for the field's response): 22 min on 4 vCPUs (Intel Xeon Platinum 8259CL).", "pydefect, finite-size charge corrections, 20 runs: 2 to 4 s each on 4 vCPUs, summing to 57 s.", "Its runs, timed or not, include those on the perfect crystal, and the semilocal search for the defect's structures."]}}